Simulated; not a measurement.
{"formula": "CuNpO2(TeO3)2", "space_group": "P-1", "property": "orbital make-up of the electronic states", "method": {"name": "r²SCAN+U+rVV10 (U = 3 eV on Cu), with Löwdin's projections of the states", "program": "our DFT code", "known_error": "In our tests on eleven compounds of Cr to Ni, VASP's U, which acts on other orbitals than our DFT code's, gave the d states 1 to 9 points more of the valence edge, in one made the lowest empty state another band's, and moved the d states' centre up by up to 0.4 eV and the anion's p down by up to 0.6 in the five where those were compared, while another choice of orbitals often changes a share by 10 to 60% of itself."}, "notes": ["Our DFT code projects the states on free atoms' orbitals, made orthogonal by Löwdin's method, and our own script averages over energy, so counts and shares are approximate.", "A shell's centre is the mean energy of the middle 80% of its filled states, over all its element's atoms, and its marks are the means around their 10% and 90% points. Its count includes its share of the bonds, so a formally empty shell has one too.", "What a shell has below the lowest energy that is counted, as in the 2s bands of N, O and F, is left out, so its count can be short.", "Energies are from the valence-band top, and states are counted down to −12 eV, or −17 for Te 5s. A shell may have gaps between its marks, so its centre is a mean and needn't be a level. Weight in a distant band can pull a mark far out, and the centre too.", "The U lowers the filled states of the shell that it acts on and raises the empty ones, so these figures depend on its size.", "In reality the 5f states of Np are much changed by spin–orbit coupling and by correlation, which are left out, so their figures are only a rough guide.", "The shares of the highest filled and the lowest empty state are means over any states that are degenerate with them. Those within 0.3 eV can differ, since a flatter band nearby can outweigh that state.", "The rest of the states lies in shells that aren't named, such as most elements' outer s, or in no orbital, as between the atoms. Most metals' empty p shells aren't projected on, so their neighbours' counts and shares take in part of that weight.", "The d shell of Np is wide enough to take in part of the neighbours' states, so its weight in the filled states can be too high.", "These states are calculated without spin–orbit coupling, which would split Te 5p.", "The remaining notes are on the crystal's structure and ground state.", "A partly filled 5f shell has several states in r²SCAN, and a calculation can end in one that is up to 0.1 eV per atom above the lowest, with another gap and another ranking of the magnetic orders.", "The ground state's moments on neptunium are the spins alone, without the orbital moments that spin–orbit coupling brings. The real moments on neptunium, and their order, may be quite different, or they may vanish.", "r²SCAN puts the filled 5f levels of neptunium too high and the empty ones too low, so the real gap may be much wider than r²SCAN's, as it was by 1.5 to 2 eV in our tests of three dioxides.", "With spin–orbit coupling a gap in r²SCAN+U+rVV10 is usually too narrow, so it needn't be nearer the real one than the gap without.", "r²SCAN+U+rVV10 can choose the wrong magnetic order, or give one to a crystal that really has none."], "caution": "The crystal's structure or ground state is in some doubt; see the notes after the results.", "structure": {"cell": {"a": 4.918, "b": 5.262, "c": 7.065, "alpha": 79.18, "beta": 82.58, "gamma": 83.36}, "sites": [["Cu", "1a", 0, 0, 0], ["Np", "1b", 0, 0, 0.5], ["Te", "2i", 0.4841, 0.5329, 0.2406], ["O", "2i", 0.1357, 0.064, 0.7229], ["O", "2i", 0.2075, 0.3032, 0.302], ["O", "2i", 0.315, 0.7494, 0.0368], ["O", "2i", 0.3448, 0.7249, 0.4447]], "relaxed_in": "r²SCAN+U+rVV10 (U = 3 eV on Cu)", "starting_structure": "a calculated one from the Alexandria database"}, "values": {"filled_shells": {"Cu 3d": {"electrons_per_atom": 9.2, "centre_eV": -3.61, "lower_mark_eV": -5.4, "upper_mark_eV": -1.8}, "Np 6d": {"electrons_per_atom": 1.7, "centre_eV": -3.9, "lower_mark_eV": -6.2, "upper_mark_eV": -2.0}, "Np 5f": {"electrons_per_atom": 3.6, "centre_eV": -1.64, "lower_mark_eV": -4.1, "upper_mark_eV": 0.0}, "Te 5s": {"electrons_per_atom": 1.4, "centre_eV": -7.94, "lower_mark_eV": -10.6, "upper_mark_eV": -0.8}, "Te 5p": {"electrons_per_atom": 1.8, "centre_eV": -4.27, "lower_mark_eV": -6.0, "upper_mark_eV": -1.1}, "O 2p": {"electrons_per_atom": 4.8, "centre_eV": -2.76, "lower_mark_eV": -5.7, "upper_mark_eV": -0.9}}, "shares_within_0.3_eV_of_the_valence_band_top_percent": {"Np 5f": 60, "O 2p": 27, "Te 5s": 4, "Te 5p": 4, "Cu 3d": 2, "the rest": 2}, "shares_within_0.3_eV_of_the_conduction_band_bottom_percent": {"Np 5f": 62, "Cu 3d": 20, "O 2p": 9, "Te 5p": 4, "the rest": 4}, "shares_of_the_highest_filled_state_percent": {"Np 5f": 97, "O 2p": 2}, "shares_of_the_lowest_empty_state_percent": {"Np 5f": 51, "Cu 3d": 32, "O 2p": 7, "Te 5p": 4, "the rest": 4}}, "ground_state": {"method": "r²SCAN+U+rVV10", "program": "our DFT code", "energy_above_hull_meV_per_atom": 50, "magnetic_order": "antiferromagnetic"}, "notes_on_the_results": {"notes": ["The remaining notes are on the crystal's structure and ground state.", "The electrons with a U may settle in several states, and this is the lowest that a search found in this cell."]}, "run_times": {"this_property": ["Our DFT code, r²SCAN+U+rVV10 single point with density of states (24 atoms, 60 k-points, 576-point k-mesh for the density of states, spin-polarised): 69 s on 16 vCPUs (AMD EPYC)."]}}